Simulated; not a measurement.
{"step": "the O vacancy + H₂ → 2 H on its cations", "site": "a vacancy of O", "place": "0.8 Å into the amorphous HfO₂ from interface 1, amorphous In₃GaZn₂O₈ under amorphous HfO₂", "stack": "amorphous HfO₂ on amorphous In₃GaZn₂O₈", "series": ["the reactions of one O vacancy (at O210, a vacancy of O) in a stack of amorphous HfO₂ on amorphous In₃GaZn₂O₈, by the reagent", "the step the O vacancy + H₂ → 2 H on its cations, at the O vacancy of amorphous HfO₂ in a stack of amorphous HfO₂ on amorphous In₃GaZn₂O₈, by its depth at interface 1, amorphous In₃GaZn₂O₈ under amorphous HfO₂", "the O vacancy + H₂ → 2 H on its cations, at the vacancy that O210 leaves in a stack of amorphous HfO₂ on amorphous InGa₃Zn₂O₈, and in stacks made from the same glass, by the channel's share of In among In and Ga"], "model": "The clean cell has 260 atoms and is 11.0 × 11.0 Å in the plane. It repeats 14 Å of amorphous In₃GaZn₂O₈ and 12 Å of amorphous HfO₂, with no vacuum. The periodic stack has 14 Å of amorphous In₃GaZn₂O₈ and 12 Å of amorphous HfO₂, with two abrupt interfaces and no hydrogen. Both glasses were melted and quenched together, with walls to keep their cations from mixing, on the learned potential NEP89, and then annealed on the learned potential PET-MAD, while a restraint kept the layers from polarising along the normal. This one was chosen from 8 that r²SCAN relaxed, by their energies, gaps, built-in fields and odd coordinations. It was quenched as InGaZnO₄, and In then replaced half of the Ga, evenly in depth and on the sites with more neighbours. r²SCAN aged it by keeping whichever of 812 local disturbances lowered it, and relaxed its atoms and its period at a fixed area. The glass rearranged on that replacement, with atoms moving by up to 2.3 Å, so a site may have other neighbours than in the InGaZnO₄ stack. The disorder of so small a cell leaves a built-in field of about 0.4 V/nm in the amorphous In₃GaZn₂O₈, in r²SCAN. It is one model of many possible local structures.", "method": "Plane-wave PAW DFT in our DFT code, with waves that fade out about a cutoff of 510 eV and end at 561, the one k-point (¼, ¼, ¼) and 0.01 eV of Gaussian smearing. A model of springs sketched routes for this step, with its possible partners and the sides from which they meet. A learned potential followed those, and proposed 2 routes. The meta-GGA r²SCAN took a single point at each one's top, and relaxed the ends of each, with all atoms free in a fixed lattice. It ran a climbing-image nudged elastic band of five inner images on 1 of them. The values in the screened hybrid HSE06, the double range-separated hybrid HISS, r²SCAN+rVV10 and the GGA RPBE are single points on r²SCAN's structures. The periodic images of each stage's fitted dipole are removed by this study's own model of layered dielectrics. Every functional's start, top and end were solved with a search for lower electronic states. This is one step at one site of one model, and another mechanism can be lower. The energies have no vibrations, tunnelling or temperature.", "known_errors": "Against 10 measured activation energies of H₂'s reaction with dangling bonds and of the H's loss, with zero-point terms, HSE06 was 0.35 eV off on average (16% of their size). That missed our marks, but beat predicting no change between like cases. The others' mean misses were: HISS 0.36 eV (17%), r²SCAN 0.39 eV (18%). At the Si and Ge of a channel, its barriers counted from H₂ in the gas were on average 0.33 eV too low (21%), and its energies to free an H atom 0.48 eV too high (18%). Some of the measured barriers count from H₂ dissolved in the oxide, which could move that first error by 0.1 eV (6%) either way. Those are all in Si, SiGe, SiC or SiO₂, and no other material's, passivant's or step's energy was checked. In 162 cases drawn at random, a wider search from another seed found a top over 0.1 eV lower in r²SCAN for 11, by up to 1.05 eV (65% of its barrier). In 124 cases, VASP's r²SCAN barrier on the same structures differed by 0.01 eV on average (0.9%).", "notes": ["In r²SCAN O201 has left its own site at the start, and lies 0.2 Å from the vacancy's. So the vacancy has moved, and the energies that use the start include that move.", "In r²SCAN an atom over 5 Å away moves by over 0.4 Å between the ends, so the energies may include a change in the stack itself.", "The hybrids' values are single points on r²SCAN's path.", "In HSE06, HISS, r²SCAN, r²SCAN+rVV10 and RPBE the start has two electrons in the stack's own bands, or on atoms further from the site. Its energy then may depend on this thin cell, so no barrier or reaction energy uses it.", "In HSE06, HISS, r²SCAN, r²SCAN+rVV10 and RPBE the top has an electron in the stack's own bands, or on atoms further from the site. Its energy then may depend on this thin cell, so no barrier or reaction energy uses it."], "conventions": "The reaction energy is the end's less the start's. Each is this route's own local minimum, with the reactants or the products side by side, and their lowest form can lie well under it. Atoms keep their numbers in the clean stack, but for added ones and the site's own H, which follow those, and z runs across the layers. Each near atom is given in one periodic image, so a bond may cross the cell's edge. An IAO charge is an atom's charge in our DFT code's intrinsic atomic orbitals.", "bonds_in_r²SCAN": {"broken": ["In5–O260", "Zn51–O95", "O117–Hf178", "Hf144–O195", "Hf161–O201", "Hf174–O221", "H261–H262"], "formed": ["In5–O191", "In5–O195", "Zn51–H261", "Hf161–H261", "Hf167–O201", "Hf172–O201", "Hf173–H262", "Hf174–H262"]}, "paths": {"r²SCAN": {"note": "These energies are of the electronic state that the band followed. With the atoms unmoved, the search for lower states lowered the top by 0.23 eV. Only the start, top and end were searched.", "distance_along_it_angstrom": [0.0, 1.38, 3.22, 4.79, 6.74, 8.3, 9.65], "uncorrected_energy_eV": [0.0], "lengths_angstrom": {"In5–O191": [2.63, 2.9, 3.02, 2.93, 2.59, 2.39, 2.23], "In5–O195": [3.45, 3.52, 3.54, 3.5, 3.37, 3.22, 2.49], "In5–O260": [2.3, 2.21, 2.19, 2.23, 2.33, 2.47, 3.07], "Zn51–O95": [1.97, 1.99, 2.02, 2.02, 2.04, 2.15, 2.98], "Zn51–H261": [2.36, 2.5, 2.97, 3.37, 3.47, 2.32, 1.68], "O117–Hf178": [2.54, 2.56, 2.57, 2.71, 2.95, 2.89, 2.92], "Hf144–O195": [2.44, 2.45, 2.45, 2.43, 2.53, 2.66, 3.11], "Hf161–O201": [2.28, 2.7, 3.5, 4.04, 4.89, 4.86, 4.8], "Hf161–H261": [2.24, 2.1, 2.05, 2.25, 2.0, 1.83, 1.89], "Hf167–O201": [4.27, 4.11, 3.7, 2.96, 2.23, 2.21, 2.23], "Hf172–O201": [4.42, 4.23, 3.76, 3.19, 2.82, 2.79, 2.71], "Hf173–H262": [4.39, 4.09, 3.11, 2.9, 2.21, 1.99, 2.06], "Hf174–O221": [2.23, 2.21, 2.21, 2.35, 3.55, 3.7, 3.59], "Hf174–H261": [3.44, 3.49, 2.97, 2.7, 2.59, 3.06, 3.34], "Hf174–H262": [2.92, 2.77, 2.63, 2.95, 2.35, 2.21, 2.28], "H261–H262": [0.76, 0.76, 0.77, 0.76, 0.99, 2.48, 2.75]}}}, "hydrogen's_vibrations_in_r²SCAN": {"moving_atoms_with_all_others_held": ["H261", "H262"], "harmonic_modes_per_cm": {"start": [371, 455, 579, 903, 1096, 4104], "top": ["141i", 418, 772, 832, 918, 1328], "end": [542, 702, 826, 923, 1194, 1974]}, "zero_point_energy_to_add_eV": {"barrier": {"H": -0.201, "D": -0.142}, "reverse_barrier": {"H": -0.117, "D": -0.083}, "reaction_energy": {"H": -0.084, "D": -0.059}}}, "electrons_in_HSE06": {"gap of amorphous In₃GaZn₂O₈, eV": 2.26, "start": {"iao_charges": {"H261": 0.05, "H262": 0.03, "Hf173": 1.5, "Hf161": 1.57, "Hf174": 1.58}}, "top": {"iao_charges": {"H261": -0.05, "H262": -0.11, "Hf173": 1.45, "Hf161": 1.47, "Hf174": 1.5}, "hirshfeld_spins": {"Hf161": 0.24, "Hf173": 0.2, "H261": 0.17, "H262": 0.14}}, "end": {"iao_charges": {"H261": -0.45, "H262": -0.33, "Hf173": 1.45, "Hf161": 1.47, "Hf174": 1.51}, "localised orbitals over the valence edge of amorphous In₃GaZn₂O₈": [{"eV": -0.21, "spin": "both", "filling": 1.0, "largest_shares": {"H261": 0.28, "O114": 0.08, "Zn51": 0.07, "O257": 0.05}}, {"eV": 5.06, "spin": "both", "filling": 0.0, "largest_shares": {"Hf173": 0.11, "H262": 0.06, "Hf161": 0.06, "Hf172": 0.03}}]}}, "ends_in_r²SCAN": {"start": [{"atom": "H261", "bonds_angstrom": {"H262": 0.758}}, {"atom": "H262", "bonds_angstrom": {"H261": 0.758, "Hf161": 2.177}, "bond_angles_degrees": [85.1]}, {"atom": "Hf173", "bonds_angstrom": {"O136": 1.93, "O201": 2.033, "O229": 2.155, "O243": 2.171, "O139": 2.21, "O89": 2.29, "O64": 2.683}}, {"atom": "Hf161", "bonds_angstrom": {"O76": 2.027, "O72": 2.119, "O229": 2.125, "O213": 2.142, "H262": 2.177, "O104": 2.19, "O201": 2.283}}, {"atom": "Hf174", "bonds_angstrom": {"O257": 2.017, "O117": 2.037, "O137": 2.093, "O201": 2.124, "O130": 2.141, "O221": 2.229}}], "end": [{"atom": "H261", "bonds_angstrom": {"Zn51": 1.676, "Hf161": 1.887}, "bond_angles_degrees": [168.8]}, {"atom": "H262", "bonds_angstrom": {"Hf173": 2.057, "Hf174": 2.275, "Hf161": 2.436}, "bond_angles_degrees": [102.0, 109.1, 122.0]}, {"atom": "Hf173", "bonds_angstrom": {"O136": 1.999, "H262": 2.057, "O243": 2.144, "O229": 2.146, "O139": 2.174, "O201": 2.235, "O89": 2.285, "O64": 2.754}}, {"atom": "Hf161", "bonds_angstrom": {"H261": 1.887, "O213": 2.06, "O76": 2.065, "O72": 2.074, "O229": 2.165, "O104": 2.328, "H262": 2.436}}, {"atom": "Hf174", "bonds_angstrom": {"O117": 1.952, "O201": 2.009, "O257": 2.024, "O137": 2.102, "O130": 2.161, "H262": 2.275}}]}, "near_atoms_in_r²SCAN_angstrom": {"start": {"H262": [2.53, 0.15, -0.87], "H261": [2.53, 0.06, -1.62], "Hf173": [-0.79, -1.0, 1.77], "Hf174": [0.84, 1.91, 0.74], "O229": [0.74, -2.34, 1.07], "Hf161": [1.32, -1.66, -0.86], "O201": [0.15, -0.04, 0.24], "O257": [1.38, 2.19, -1.19], "O137": [2.5, 0.74, 1.24], "O89": [-2.5, 0.4, 1.15], "O63": [-2.44, -1.06, -1.46], "O104": [0.34, -1.13, -2.74], "O136": [-1.99, -2.39, 1.17], "O130": [-0.72, 3.21, 0.05], "O139": [0.87, -0.73, 3.19], "O72": [3.03, -1.72, 0.38], "O76": [0.12, -3.21, -1.4], "Ga11": [-0.09, 3.11, -1.76], "O243": [-1.61, 0.03, 3.49], "Zn51": [3.02, 2.31, -2.17], "O117": [2.17, 3.4, 1.12], "Hf172": [-3.21, 1.3, 2.79], "O213": [2.98, -2.33, -2.02], "Hf167": [0.19, 0.91, 4.41], "O64": [-0.61, -3.14, 3.38], "Hf178": [4.2, 1.89, 1.31], "O114": [3.43, 0.71, -3.3], "Zn60": [4.71, -1.3, -0.35], "O113": [4.26, 2.56, -0.7], "O221": [0.54, 2.29, 2.91], "O191": [0.22, 4.74, -2.55], "In33": [3.48, -1.44, -3.81], "O195": [-2.81, 4.4, -1.57], "O95": [2.92, 3.27, -3.88], "Hf144": [-4.94, 3.58, -0.71], "In5": [-1.37, 5.4, -4.53], "O260": [-2.08, -4.91, -6.61]}, "top, those over 0.1 Å from the start": {"H262": [0.0, 0.0, 0.0], "H261": [0.61, -0.01, -0.78], "Hf173": [-0.79, -0.8, 1.9], "Hf174": [0.79, 2.08, 0.74], "O229": [0.77, -2.06, 1.03], "Hf161": [1.46, -1.81, -1.04], "O201": [-0.36, 1.37, 2.22], "O257": [1.31, 2.1, -1.24], "O137": [2.39, 0.83, 1.2], "O63": [-2.31, -0.97, -1.44], "O104": [0.4, -1.22, -2.9], "O136": [-1.94, -2.29, 1.22], "O130": [-0.73, 3.33, -0.1], "O72": [3.06, -1.62, 0.28], "O243": [-1.72, -0.03, 3.65], "Zn51": [2.99, 2.12, -2.14], "O117": [1.84, 3.6, 1.31], "Hf172": [-3.11, 1.35, 2.83], "O213": [3.06, -2.46, -2.11], "Hf167": [0.18, 1.07, 4.37], "O64": [-0.59, -2.99, 3.4], "O114": [3.44, 0.61, -3.29], "O221": [0.86, 2.9, 4.2]}, "end, those over 0.1 Å from the start": {"H262": [0.0, -0.04, 0.09], "H261": [2.38, -0.05, -1.3], "Hf173": [-0.76, -0.8, 1.84], "Hf174": [0.74, 2.01, 0.74], "O229": [0.78, -2.09, 1.08], "Hf161": [1.49, -1.68, -0.92], "O201": [-0.42, 1.37, 2.25], "O257": [1.26, 2.17, -1.2], "O137": [2.35, 0.76, 1.25], "O89": [-2.6, 0.36, 1.16], "O104": [0.37, -1.13, -2.89], "O136": [-1.94, -2.28, 1.21], "O130": [-0.78, 3.32, -0.05], "O72": [3.09, -1.8, 0.39], "O243": [-1.72, -0.11, 3.62], "Zn51": [2.9, 1.45, -1.83], "O117": [1.83, 3.52, 1.34], "Hf172": [-3.07, 1.32, 2.83], "O213": [3.03, -2.41, -2.08], "Hf167": [0.16, 1.02, 4.38], "O64": [-0.59, -3.05, 3.42], "Hf178": [4.18, 1.8, 1.36], "O114": [3.43, 0.68, -3.49], "O113": [4.11, 2.44, -0.66], "O221": [0.86, 2.85, 4.24], "O191": [0.32, 4.76, -2.57], "O195": [-2.46, 4.57, -1.9], "O95": [2.94, 3.27, -4.19], "Hf144": [-5.14, 3.52, -0.73], "In5": [-1.32, 5.18, -4.03], "O260": [-2.23, -4.93, -6.83]}}, "other_routes_in_r²SCAN": ["Its start relaxed to quite another structure."], "run_times": ["r²SCAN relaxation in our DFT code (260 atoms): 135 s on 16 vCPUs (AMD EPYC).", "r²SCAN single point with a search for lower states in our DFT code, 5 runs (259 to 261 atoms): 209 to 1,218 s each on 32 vCPUs (AMD EPYC, Intel Xeon).", "sketches of the reaction's routes from a model of springs: 3 s on 2 vCPUs (AMD EPYC).", "searches for saddles and their ends with a learned potential, and not DFT (261 atoms): 108 s on one shared H100.", "r²SCAN single point in our DFT code, 2 runs (261 atoms): 93 to 111 s each on 16 vCPUs (AMD EPYC).", "r²SCAN relaxation of a reaction's end in our DFT code, 5 runs (259 to 261 atoms): 239 to 1,009 s each on 16 vCPUs (AMD EPYC).", "r²SCAN elastic band in our DFT code (261 atoms): 1,850 s on 32 vCPUs (AMD EPYC).", "HSE06 single point with a search for lower states in our DFT code, 4 runs (259 to 261 atoms): 62 to 133 s each on one H200.", "HSE06 single point with a search for lower states in our DFT code (260 atoms): 63 s on one H100.", "HISS single point with a search for lower states in our DFT code, 5 runs (259 to 261 atoms): 79 to 168 s each on one H200.", "RPBE single point with a search for lower states in our DFT code, 5 runs (259 to 261 atoms): 119 to 581 s each on 32 vCPUs (AMD EPYC, Intel Xeon).", "r²SCAN+rVV10 single point with a search for lower states in our DFT code, 5 runs (259 to 261 atoms): 145 to 643 s each on 32 vCPUs (AMD EPYC).", "r²SCAN displacements of hydrogen in our DFT code, 3 runs (261 atoms): 662 to 758 s each on 16 vCPUs (AMD EPYC)."]}